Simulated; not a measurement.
{"formula": "Cu2AlS3", "space_group": "Cc", "property": "relaxed structure and formation energy", "method": {"name": "r²SCAN", "program": "dft", "known_error": "On compounds other than oxides and halides in our tests, it missed measured formation enthalpies by 0.06 eV per atom and volumes by 1.6% on average. Its competing phases and elements may have used any of our builds. Put on one zero, their energies agreed within 0.13 meV per atom in nine of ten, but about one magnetic run in fifty ended in another state."}, "notes": ["A learned potential took the relaxation's first steps, and DFT finished it. No distortion of lower symmetry was looked for, except any that an order of spins or orbitals brings, so the crystal may be unstable against one.", "The hull is built from a list of measured and predicted phases of these elements, in the same method. Most of those were relaxed by a learned potential and then loosely by DFT, which in a few left the potential's cell as it was.", "In our tests the cohesive energies of 22 transition metals missed by 0.4 eV per atom on average, and a compound carries its elements' errors in proportion.", "The states at the Fermi level are averaged over about 0.1 eV.", "A label such as Cu1 counts that element's sites, in the structure's order.", "The formation energy is relative to fcc Cu, fcc Al and orthorhombic S₈.", "Our list of phases has no other structure of this formula, so none was compared."], "structure": {"cell": {"a": 6.46, "b": 11.163, "c": 6.399, "beta": 109.7}, "sites": [["Cu", "4a", 0, 0.083, 0], ["Cu", "4a", 0.0138, 0.249, 0.502], ["Al", "4a", 0.0166, 0.4147, 0.0103], ["S", "4a", 0.385, 0.0814, 0.1309], ["S", "4a", 0.3864, 0.2499, 0.6276], ["S", "4a", 0.386, 0.4155, 0.127]], "relaxed_in": "r²SCAN", "before_relaxation": {"source": "a calculated one from the Alexandria database", "space_group": "Cc", "cell": {"a": 6.503, "b": 11.243, "c": 6.443, "beta": 109.56}, "sites": [["Cu", "4a", 0, 0.0834, 0], ["Cu", "4a", 0.0137, 0.2493, 0.5018], ["Al", "4a", 0.0176, 0.415, 0.0109], ["S", "4a", 0.3853, 0.0815, 0.1316], ["S", "4a", 0.3865, 0.2494, 0.6275], ["S", "4a", 0.3865, 0.4155, 0.127]]}}, "values": {"formation_energy_eV_per_atom": -0.747, "energy_above_hull_meV_per_atom": 3, "cohesive_energy_eV_per_atom": 4.12, "band_gap_eV": 0.0, "states_at_fermi_level_per_eV_per_atom": 0.56, "unenhanced_sommerfeld_coefficient_mJ_per_K2_per_mol_of_atoms": 1.32, "density_g_per_cm3": 3.83, "volume_Å3_per_atom": 18.1, "magnetic_order": "none", "dimensions_of_bonding": 3, "is_polar": true, "nearest_neighbours_Å": {"Al–S": 2.25, "Cu–S": 2.25}, "neighbours": {"Cu1": "4 S (1 at 2.25, 2 at 2.26 and 1 at 2.34 Å) [CuS₄ tetrahedron]", "Cu2": "4 S (1 at 2.26, 2 at 2.27 and 1 at 2.33 Å) [CuS₄ tetrahedron]", "Al": "4 S (2 at 2.25 and 2 at 2.29 Å) [AlS₄ tetrahedron]", "S1": "2 Al at 2.29 Å and 2 Cu at 2.33 and 2.34 Å", "S2": "1 Al at 2.25 Å and 3 Cu (2 at 2.26 and 1 at 2.27 Å)", "S3": "1 Al at 2.25 Å and 3 Cu (1 at 2.25, 1 at 2.26 and 1 at 2.27 Å)"}, "shortest_distances_of_other_pairs_Å": {"Cu–Al": 3.6, "Cu–Cu": 3.66, "Al–Al": 3.72}, "lowest_mixture_of_other_formulas": [{"formula": "Cu3AlS4", "space_group": "Amm2", "share_of_atoms": 0.667, "formation_energy_eV_per_atom": -0.639, "structure_is_from": "our own calculations"}, {"formula": "CuAlS2", "space_group": "I-42d", "share_of_atoms": 0.333, "formation_energy_eV_per_atom": -0.971, "structure_is_from": "the Materials Project"}], "energy_above_that_mixture_meV_per_atom": 3}, "notes_on_the_results": {"notes": ["Through its 4 S, each Cu shares corners with 7 Cu (Cu–S–Cu 108 to 111°) and 5 Al. Through its 4 S, Al shares corners with 10 Cu and 2 Al (Al–S–Al 109°).", "The relaxed crystal is itself among the listed phases, one from Alexandria.", "No lower state came from starting with parallel or opposed spins."]}, "run_times": {"relaxation_and_ground_state": ["The learned potential PET-MAD, first guess at the structure, which DFT may not use (12 atoms): 18 s on 4 vCPUs (AMD EPYC).", "r²SCAN single point, 9 runs (12 atoms): from 19 s to 1.7 min (both of those: 180 k-points, spin-polarised, light settings) on 4 vCPUs, summing to 7.3 min.", "r²SCAN single point, 2 runs (24 atoms, 90 k-points, spin-polarised, light settings): 15 to 22 s each on 16 vCPUs (AMD EPYC).", "r²SCAN relaxation (12 atoms, 192 k-points, 4 steps): 55 s on 4 vCPUs (Intel Xeon Platinum 8488C).", "r²SCAN single point with band energies (12 atoms, 6×6×6 k-mesh, bands at 306 k-points): 4 s on one H100 GPU.", "Together these used 44 vCPU-minutes and 4 s of an H100."]}}